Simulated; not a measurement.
{"formula": "C8H6BrNS", "space_group": "P2_12_12_1", "property": "orbital make-up of the electronic states", "method": {"name": "r²SCAN+rVV10, with Löwdin's projections of the states", "program": "our DFT code", "known_error": "In our tests on 61 crystals, our DFT code and VASP agreed within 0.05 eV on a centre and 1 point on a share nine times in ten, but another choice of orbitals often changes a share by 10 to 60% of itself, and typically moves a centre by 0.1 eV, or by 0.3 for an early metal's d and 0.7 for a metal's p."}, "notes": ["Our DFT code projects the states on free atoms' orbitals, made orthogonal by Löwdin's method, and our own script averages over energy, so counts and shares are approximate.", "A shell's centre is the mean energy of the middle 80% of its filled states, over all its element's atoms, and its marks are the means around their 10% and 90% points. Its count includes its share of the bonds, so a formally empty shell has one too.", "What a shell has below the lowest energy that is counted, as in the 2s bands of N, O and F, is left out, so its count can be short.", "Energies are from the valence-band top, and states are counted down to −12 eV. A shell may have gaps between its marks, so its centre is a mean and needn't be a level. Weight in a distant band can pull a mark far out, and the centre too.", "The shares of the highest filled and the lowest empty state are means over any states that are degenerate with them. Those within 0.3 eV can differ, since a flatter band nearby can outweigh that state.", "The rest of the states lies in shells that aren't named, such as most elements' outer s, or in no orbital, as between the atoms.", "These states are calculated without spin–orbit coupling, which would split Br 4p.", "The remaining notes are on the crystal's structure and ground state.", "In a crystal of molecules, the gap in r²SCAN+rVV10 was typically 35 to 45% narrower than by G₀W₀ in our tests."], "structure": {"cell": {"a": 6.102, "b": 7.013, "c": 19.161}, "sites": [["C", "4a", 0.0671, 0.158, 0.0587], ["C", "4a", 0.0685, 0.0796, 0.8507], ["C", "4a", 0.066, 0.3507, 0.2595], ["C", "4a", 0.1027, 0.7853, 0.4116], ["C", "4a", 0.1244, 0.548, 0.6897], ["C", "4a", 0.1197, 0.9807, 0.4154], ["C", "4a", 0.1971, 0.9409, 0.8814], ["C", "4a", 0.2433, 0.6871, 0.7208], ["H", "4a", 0.0155, 0.0999, 0.0083], ["H", "4a", 0.1007, 0.0381, 0.0934], ["H", "4a", 0.1594, 0.7903, 0.879], ["H", "4a", 0.1765, 0.4003, 0.6946], ["H", "4a", 0.2183, 0.2378, 0.0505], ["H", "4a", 0.2014, 0.8373, 0.7163], ["N", "4a", 0.0923, 0.8739, 0.2079], ["S", "4a", 0.1786, 0.3039, 0.8654], ["Br", "4a", 0.0879, 0.6307, 0.0365]], "relaxed_in": "r²SCAN+rVV10", "starting_structure": "a measured one from the Crystallography Open Database"}, "values": {"filled_shells": {"C 2p": {"electrons_per_atom": 2.7, "centre_eV": -5.22, "lower_mark_eV": -9.1, "upper_mark_eV": -1.5}, "H 1s": {"electrons_per_atom": 0.7, "centre_eV": -5.88, "lower_mark_eV": -9.4, "upper_mark_eV": -3.6}, "N 2p": {"electrons_per_atom": 3.5, "centre_eV": -3.59, "lower_mark_eV": -4.9, "upper_mark_eV": -1.9}, "S 3p": {"electrons_per_atom": 3.8, "centre_eV": -3.71, "lower_mark_eV": -8.0, "upper_mark_eV": -1.2}, "Br 4p": {"electrons_per_atom": 5.0, "centre_eV": -2.87, "lower_mark_eV": -6.1, "upper_mark_eV": -1.4}}, "shares_within_0.3_eV_of_the_valence_band_top_percent": {"C 2p": 76, "Br 4p": 9, "N 2p": 8, "S 3p": 3, "H 1s": 3, "the rest": 1}, "shares_within_0.3_eV_of_the_conduction_band_bottom_percent": {"C 2p": 75, "N 2p": 11, "S 3p": 8, "H 1s": 2, "the rest": 3}, "shares_of_the_highest_filled_state_percent": {"C 2p": 75, "Br 4p": 10, "N 2p": 8, "S 3p": 4, "H 1s": 2, "the rest": 1}, "shares_of_the_lowest_empty_state_percent": {"C 2p": 75, "N 2p": 9, "S 3p": 9, "H 1s": 3, "Br 4p": 1, "the rest": 3}}, "ground_state": {"method": "r²SCAN+rVV10", "program": "our DFT code", "energy_above_hull_meV_per_atom": 338, "magnetic_order": "none"}, "notes_on_the_results": {"notes": ["The remaining notes are on the crystal's structure and ground state.", "Its volume ends 5% smaller than in the measured structure from which it began. The calculation leaves out thermal and zero-point expansion."]}, "run_times": {"this_property": ["Our DFT code, r²SCAN+rVV10 single point with density of states (68 atoms, 48 k-points, 216-point k-mesh for the density of states): 3.5 min on 16 vCPUs (AMD EPYC)."]}}